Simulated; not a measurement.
{"material": "amorphous SiO₂/largely crystalline HfO₂ with an oxide layer of 50% P and 50% V, at 10.9×10¹⁴ cations/cm²", "family": "thinner and thicker dipole layers between amorphous silica and largely crystalline hafnia", "design": {"dopant": "P", "codopant": "V", "share": 50, "cations": 12}, "added_cations_1e14_per_cm2": {"P": 5.44, "V": 5.44}, "method": "Learned potentials made this structure. NEP89 quenched the two films, and PET-MAD relaxed them, and then, with every mass set to 25 u, melted the middle of the stack at 5000 K, held it at 3200 K for 4.5 ps, cooled it to 1400 K in 9 ps and then to 100 K, and relaxed it. r²SCAN at 500 eV (PAW, Γ point, dipole correction) then relaxed it for up to 12 steps, towards 0.12 eV/Å. Atoms tagged 0 stayed where the potentials put them, and those tagged 2 moved as one body. The undoped stacks' and crystalline oxides' values were calculated beforehand in the DFT code, with the same PAW files. A threshold shift is the vacuum step of a blank, which is the same stack with a layer of HfO₂, less this stack's. In trials with P alone, at eight cations a cell, no chain of bonds joined the silica to the hafnia in 3 of 16 cells. The shift of such a cell is that of two separate faces with the oxide between them, and not of a bonded gate stack. The blank's layer has as many cations as this one. What HSE06 adds to the blank is taken from a blank with eight. No cell was tested for whether bonds still join the silica to the hafnia.", "check_against_measurements": "At this dose the method failed its check. With La, Al and Y, mean shifts from the blank were 0.37 V off, where predicting no shift gives 0.29, though the three came out in the measured order. From the stack with no layer, which wasn't the check's zero, they were 0.20 V off. The measured values were interpolated or scaled from other doses, and the other elements and quantities are unchecked at this one. No measured shift was compared for P. No measured shift was compared for V.", "limits": "There is no silicon channel, gate metal or fixed charge, and the layer was put at the interface by hand. The potentials have no explicit long-range electrostatics. PET-MAD's energies favour large dipoles more than r²SCAN's do, so it probably exaggerates differences between layers. The slab's free faces can set its gap. The melt's height is fixed by an assumed volume for each oxide, which the added thickness mostly repeats.", "note": "This is one small glass. Its step scatters from glass to glass by 0.6 to 1.2 V, depending on the layer, so only the mean of many is a prediction. A state's shares are as the DFT code divides it among the atoms, and another division would give other shares.", "zero_of_the_shifts": "The blank only adds HfO₂ to HfO₂, which should shift nothing, yet its vacuum step lies 0.41 ± 0.05 V from that of the stack with no layer, for an unknown cause. So the zero of these shifts is unsure by about that much, and those from the blank were mostly more negative than the measured ones.", "r2SCAN": {"vacuum_step_hafnia_less_silica_eV": -0.973, "slab_gap_eV": 1.319, "highest_filled_state_shares": {"O": 0.94, "Si": 0.0, "Hf": 0.0, "V": 0.01, "P": 0.04}, "lowest_empty_state_shares": {"O": 0.24, "Si": 0.0, "Hf": 0.0, "V": 0.75, "P": 0.01}, "threshold_shift_V": -0.485, "largest_force_left_eV_per_angstrom": 0.113, "dopants": {"P": {"effective_coordination_number": 3.75, "oxygen_bond_angstrom": 1.528, "share_of_its_oxygens_on_Si": 0.04, "share_of_its_oxygens_on_Hf": 0.39}, "V": {"effective_coordination_number": 3.62, "oxygen_bond_angstrom": 1.72, "share_of_its_oxygens_on_Si": 0.04, "share_of_its_oxygens_on_Hf": 0.26}}, "Si_O_Si_bridges": 47, "oxygens_on_one_Si": 2, "O_O_bonds": 0}, "structure_from_the_learned_potentials": {"cell_angstrom": [10.5, 10.5, 32.0], "elements": "O O O O O O O O O Si O O Si Si O Si Si Si O O O O O O O Si O O O O O Si O O O O O O O O O O Si Si Si O Si O O O Si O O O Si Si O O Si Si Si O Si O Si Si O O Si O Si Si O Hf O O O O O O O Hf Hf O O O Hf Hf O Hf O O O Hf Hf O Hf O O O Hf O O O O O O Hf O O O O Hf O O Hf O Hf Hf O O O O Hf O Hf O O O O O Hf O Hf Hf O Hf Hf O Hf O Hf O O O O O O V O P V O O P O O O O O O O O O O O P V O O O P O V O O P O O V O V O O P O", "tags": "100100010010101110101101110110001101111000110010000000101110111110110000222121121221112121122211111112121211212221111122122112111222221221222122111111111111111111111111111111111111111111", "positions_angstrom": [[1.444, 0.313, 10.251], [7.977, 2.748, 6.905], [0.426, 9.484, 7.487], [3.131, 9.167, 12.905], [2.584, 2.646, 5.777], [4.185, 0.449, 6.238], [9.515, 9.741, 5.3], [1.559, 5.725, 9.886], [2.039, 4.202, 7.803], [7.746, 1.691, 8.1], [0.02, 10.066, 12.252], [6.371, 1.012, 7.643], [2.559, 1.217, 9.495], [0.568, 9.525, 5.86], [5.756, 4.592, 12.846], [5.311, 5.046, 9.663], [1.396, 5.805, 11.492], [9.56, 9.828, 8.275], [6.215, 10.174, 10.43], [1.297, 8.131, 5.363], [8.546, 6.275, 10.096], [2.492, 2.633, 10.307], [8.597, 4.931, 5.663], [8.69, 8.252, 11.903], [7.438, 1.983, 9.671], [2.442, 2.935, 11.925], [0.085, 3.268, 6.275], [7.65, 6.215, 12.624], [5.753, 6.188, 10.717], [8.351, 9.051, 7.519], [9.152, 0.88, 8.105], [5.559, 10.349, 6.896], [3.843, 2.944, 12.682], [10.406, 6.264, 11.949], [2.138, 6.81, 7.539], [3.987, 0.543, 9.73], [9.576, 9.455, 9.831], [6.184, 1.981, 11.969], [1.61, 4.309, 12.129], [9.245, 4.48, 8.247], [2.243, 1.184, 7.929], [7.773, 6.522, 7.614], [8.854, 6.666, 11.631], [3.761, 7.921, 12.042], [9.147, 3.828, 6.739], [1.614, 5.299, 5.48], [5.257, 3.301, 12.019], [8.038, 7.598, 5.278], [1.598, 0.23, 5.527], [6.657, 4.666, 8.874], [1.607, 3.85, 6.285], [4.051, 5.562, 8.797], [10.165, 6.702, 6.643], [6.602, 9.758, 5.756], [6.946, 1.041, 10.9], [1.216, 6.734, 6.204], [1.777, 1.596, 12.615], [5.049, 7.266, 12.838], [4.866, 9.685, 9.687], [2.69, 1.112, 6.36], [6.074, 6.093, 12.314], [2.572, 6.814, 11.978], [9.197, 9.646, 11.391], [4.156, 8.507, 10.558], [0.781, 0.816, 11.627], [8.066, 5.465, 8.795], [4.921, 3.722, 10.49], [8.221, 0.409, 11.669], [8.619, 6.443, 6.241], [5.19, 9.317, 8.128], [2.451, 5.576, 8.551], [8.099, 9.102, 5.907], [5.54, 3.931, 24.905], [4.071, 7.431, 26.292], [2.775, 2.184, 26.668], [4.525, 4.277, 21.535], [5.217, 9.181, 26.718], [7.09, 5.738, 22.937], [1.08, 5.155, 16.59], [8.07, 3.932, 24.715], [9.006, 8.991, 19.556], [6.657, 5.681, 25.196], [1.406, 2.184, 25.193], [1.67, 2.162, 23.128], [1.397, 0.565, 20.827], [2.316, 6.728, 20.734], [1.408, 9.183, 25.19], [0.64, 5.493, 21.119], [10.468, 2.181, 26.719], [2.756, 0.532, 22.49], [7.536, 7.326, 20.841], [2.776, 9.186, 26.665], [2.774, 5.687, 26.666], [4.07, 0.431, 26.295], [8.42, 3.798, 22.662], [4.488, 2.546, 18.738], [2.9, 3.734, 22.666], [5.008, 6.571, 19.433], [2.231, 1.004, 17.867], [8.822, 3.61, 16.409], [5.615, 9.065, 21.554], [2.821, 7.433, 24.708], [4.929, 7.082, 22.077], [5.215, 5.68, 26.718], [1.832, 3.713, 20.948], [8.025, 5.684, 26.672], [6.843, 2.236, 23.162], [5.504, 2.304, 21.595], [0.29, 3.934, 24.906], [6.975, 8.993, 23.048], [0.292, 7.433, 24.905], [10.469, 9.183, 26.718], [9.321, 7.432, 26.298], [10.344, 7.427, 21.344], [9.334, 2.106, 23.025], [6.017, 5.558, 21.148], [9.62, 5.484, 22.621], [0.118, 9.456, 20.863], [4.069, 3.93, 26.296], [8.071, 0.433, 24.713], [1.605, 9.185, 22.746], [8.027, 2.185, 26.673], [8.072, 7.432, 24.714], [2.269, 2.152, 19.618], [1.941, 5.665, 22.954], [6.658, 2.183, 25.198], [4.153, 9.522, 22.831], [6.418, 0.496, 21.413], [5.774, 9.883, 16.775], [2.82, 0.433, 24.709], [5.542, 0.433, 24.906], [9.323, 0.431, 26.296], [0.292, 0.433, 24.902], [1.406, 5.684, 25.192], [3.008, 7.631, 22.462], [5.217, 2.182, 26.722], [6.658, 9.182, 25.195], [8.161, 0.587, 22.609], [5.544, 7.432, 24.905], [9.32, 3.932, 26.299], [8.026, 9.185, 26.671], [8.659, 7.363, 22.629], [2.818, 3.933, 24.711], [10.468, 5.683, 26.72], [6.886, 5.068, 19.115], [3.921, 8.775, 15.51], [3.016, 2.552, 16.093], [10.239, 2.056, 11.166], [3.292, 10.04, 14.441], [5.683, 2.302, 16.394], [1.921, 1.517, 16.465], [5.978, 6.064, 18.191], [6.982, 3.722, 21.209], [4.201, 2.156, 23.085], [4.797, 8.666, 16.812], [3.728, 1.409, 20.818], [0.185, 2.254, 18.994], [5.01, 4.791, 17.225], [5.531, 7.353, 16.74], [2.573, 6.453, 18.172], [8.288, 1.035, 16.823], [4.416, 0.61, 14.312], [0.493, 2.052, 16.35], [6.971, 0.68, 14.605], [1.989, 0.343, 15.422], [9.151, 1.082, 20.652], [1.609, 5.208, 17.957], [6.656, 0.851, 16.125], [3.652, 8.751, 20.561], [2.496, 3.919, 18.311], [9.634, 3.622, 20.851], [9.387, 2.896, 12.162], [6.456, 9.117, 19.614], [9.353, 2.392, 17.211], [8.58, 3.89, 11.465], [0.556, 5.333, 19.109], [9.448, 2.408, 19.925], [9.526, 2.599, 13.576], [8.397, 2.703, 18.833], [2.77, 7.884, 19.304], [1.324, 8.683, 19.281], [4.368, 3.198, 17.251], [7.56, 7.312, 18.289], [9.347, 9.422, 22.439], [7.692, 8.24, 19.48], [3.854, 8.801, 17.984]]}, "structure_after_r2SCAN": {"cell_angstrom": [10.5, 10.5, 32.0], "elements": "O O O O O O O O O Si O O Si Si O Si Si Si O O O O O O O Si O O O O O Si O O O O O O O O O O Si Si Si O Si O O O Si O O O Si Si O O Si Si Si O Si O Si Si O O Si O Si Si O Hf O O O O O O O Hf Hf O O O Hf Hf O Hf O O O Hf Hf O Hf O O O Hf O O O O O O Hf O O O O Hf O O Hf O Hf Hf O O O O Hf O Hf O O O O O Hf O Hf Hf O Hf Hf O Hf O Hf O O O O O O V O P V O O P O O O O O O O O O O O P V O O O P O V O O P O O V O V O O P O", "tags": "100100010010101110101101110110001101111000110010000000101110111110110000222121121221112121122211111112121211212221111122122112111222221221222122111111111111111111111111111111111111111111", "positions_angstrom": [[1.435, 0.327, 10.262], [7.977, 2.748, 6.905], [0.426, 9.484, 7.487], [3.363, 9.099, 13.048], [2.584, 2.646, 5.777], [4.185, 0.449, 6.238], [9.515, 9.741, 5.3], [1.575, 5.731, 9.889], [2.039, 4.202, 7.803], [7.746, 1.691, 8.1], [0.032, 10.062, 12.253], [6.371, 1.012, 7.643], [2.558, 1.21, 9.5], [0.568, 9.525, 5.86], [5.795, 4.545, 12.845], [5.309, 5.033, 9.665], [1.442, 5.811, 11.498], [9.56, 9.828, 8.275], [6.239, 10.173, 10.401], [1.297, 8.131, 5.363], [8.565, 6.257, 10.097], [2.517, 2.626, 10.308], [8.597, 4.931, 5.663], [8.713, 8.232, 11.894], [7.445, 1.99, 9.666], [2.471, 2.923, 11.928], [0.085, 3.268, 6.275], [7.7, 6.179, 12.624], [5.773, 6.154, 10.729], [8.351, 9.051, 7.519], [9.152, 0.88, 8.105], [5.559, 10.349, 6.896], [3.875, 2.886, 12.681], [10.443, 6.248, 11.938], [2.138, 6.81, 7.539], [3.98, 0.519, 9.734], [9.592, 9.437, 9.824], [6.219, 1.96, 11.961], [1.69, 4.325, 12.122], [9.245, 4.48, 8.247], [2.243, 1.184, 7.929], [7.773, 6.522, 7.614], [8.892, 6.648, 11.63], [3.843, 7.882, 12.068], [9.147, 3.828, 6.739], [1.614, 5.299, 5.48], [5.28, 3.265, 12.016], [8.038, 7.598, 5.278], [1.598, 0.23, 5.527], [6.657, 4.666, 8.874], [1.607, 3.85, 6.285], [4.051, 5.562, 8.797], [10.165, 6.702, 6.643], [6.602, 9.758, 5.756], [6.973, 1.028, 10.887], [1.216, 6.734, 6.204], [1.764, 1.621, 12.623], [5.117, 7.204, 12.852], [4.879, 9.68, 9.693], [2.69, 1.112, 6.36], [6.128, 6.038, 12.317], [2.609, 6.834, 11.972], [9.221, 9.63, 11.388], [4.204, 8.5, 10.59], [0.78, 0.827, 11.647], [8.066, 5.465, 8.795], [4.926, 3.709, 10.494], [8.239, 0.386, 11.651], [8.619, 6.443, 6.241], [5.19, 9.317, 8.128], [2.451, 5.576, 8.551], [8.099, 9.102, 5.907], [6.522, 3.779, 24.994], [5.053, 7.28, 26.381], [3.757, 2.033, 26.756], [5.491, 4.14, 21.626], [6.199, 9.03, 26.806], [8.056, 5.592, 23.015], [2.015, 5.089, 16.686], [9.052, 3.781, 24.804], [9.972, 8.806, 19.628], [7.639, 5.53, 25.284], [2.388, 2.033, 25.281], [2.649, 2.011, 23.204], [2.394, 0.414, 20.899], [3.293, 6.616, 20.835], [2.389, 9.032, 25.279], [1.629, 5.387, 21.217], [11.45, 2.03, 26.808], [3.739, 0.388, 22.579], [8.495, 7.167, 20.921], [3.758, 9.034, 26.754], [3.756, 5.536, 26.755], [5.052, 0.28, 26.384], [9.393, 3.632, 22.745], [5.398, 2.417, 18.754], [3.87, 3.581, 22.751], [5.972, 6.472, 19.506], [3.126, 0.896, 17.947], [9.808, 3.627, 16.819], [6.597, 8.923, 21.623], [3.802, 7.282, 24.796], [5.898, 6.95, 22.155], [6.197, 5.529, 26.806], [2.791, 3.573, 21.029], [9.007, 5.532, 26.76], [7.826, 2.089, 23.246], [6.484, 2.162, 21.695], [1.272, 3.782, 24.994], [7.954, 8.845, 23.123], [1.273, 7.282, 24.993], [11.451, 9.031, 26.806], [10.303, 7.281, 26.386], [11.306, 7.292, 21.432], [10.3, 1.939, 23.115], [6.978, 5.414, 21.232], [10.593, 5.317, 22.676], [1.064, 9.33, 20.968], [5.051, 3.779, 26.384], [9.053, 0.281, 24.802], [2.591, 9.044, 22.835], [9.009, 2.033, 26.761], [9.054, 7.28, 24.802], [3.221, 2.01, 19.719], [2.921, 5.517, 23.035], [7.64, 2.032, 25.286], [5.14, 9.38, 22.902], [7.398, 0.354, 21.501], [6.639, 9.814, 16.854], [3.802, 0.282, 24.798], [6.524, 0.282, 24.994], [10.305, 0.28, 26.385], [1.274, 0.281, 24.99], [2.388, 5.533, 25.28], [3.996, 7.497, 22.57], [6.199, 2.03, 26.811], [7.64, 9.031, 25.284], [9.134, 0.412, 22.72], [6.526, 7.28, 24.993], [10.302, 3.781, 26.388], [9.008, 9.034, 26.759], [9.627, 7.209, 22.717], [3.8, 3.782, 24.8], [11.45, 5.532, 26.809], [7.785, 4.879, 19.165], [4.819, 8.685, 15.559], [3.831, 2.43, 16.127], [10.225, 2.059, 11.188], [3.982, 9.856, 14.52], [6.444, 2.185, 16.348], [2.769, 1.403, 16.559], [6.916, 5.936, 18.26], [7.944, 3.582, 21.295], [5.182, 2.009, 23.183], [5.691, 8.577, 16.87], [4.694, 1.319, 20.906], [1.096, 2.074, 19.058], [5.9, 4.67, 17.282], [6.438, 7.273, 16.826], [3.546, 6.321, 18.281], [9.115, 1.047, 16.675], [5.023, 0.456, 14.135], [1.336, 1.922, 16.45], [7.623, 0.5, 14.57], [2.792, 0.184, 15.566], [10.222, 0.784, 20.793], [2.558, 5.108, 18.043], [7.453, 0.773, 16.101], [4.631, 8.65, 20.621], [3.427, 3.792, 18.361], [10.549, 3.356, 20.924], [9.382, 2.896, 12.193], [7.43, 8.967, 19.682], [10.231, 2.234, 17.361], [8.546, 3.864, 11.496], [1.527, 5.207, 19.21], [10.396, 2.125, 20.04], [9.569, 2.619, 13.604], [9.26, 2.253, 19.007], [3.724, 7.777, 19.401], [2.273, 8.556, 19.375], [5.19, 3.115, 17.3], [8.501, 7.132, 18.372], [10.335, 9.249, 22.575], [8.653, 8.07, 19.555], [4.728, 8.705, 18.032]]}, "run_times": ["melt and quench of 2 cells with the learned potential PET-MAD, 64 runs (186 atoms): 2,482 to 6,458 s each on 4 vCPUs (AMD EPYC, Intel Xeon).", "r²SCAN relaxation, 127 runs (186 atoms): 178 to 1,046 s each on 16 vCPUs (AMD EPYC, Intel Xeon).", "HSE06 single point, 4 runs (186 atoms): 775 to 1,343 s each on 16 vCPUs (AMD EPYC, Intel Xeon)."]}